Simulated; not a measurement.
{"formula": "Ba3Y2WO9", "space_group": "P-3m1", "property": "dielectric response", "method": {"name": "r²SCAN perturbation theory, at 0 K", "program": "dft"}, "notes": ["The indices and the reflectance, at normal incidence, hold well below the gap and above the vibrations, and the polarisability is by Clausius and Mossotti's relation. A single permittivity is a mean over directions, and the single index and the reflectance follow from the mean electronic permittivity. The principal indices are listed lowest first, and the birefringence is their spread.", "Tensors have x along a and y in the plane of a and b, and a Born tensor is that of the atom at its site's listed position, with a row for each direction of the field. An element's sites are numbered in the structure's order.", "The listed frequencies are harmonic, at Γ and transverse, with each degenerate set given once, and a negative one is imaginary. Stability away from Γ wasn't calculated.", "The values leave out spin–orbit coupling.", "The remaining notes are on the crystal's structure and ground state.", "The gap in r²SCAN is typically 20 to 30% too narrow, by our tests."], "values": {"static_permittivity": null, "electronic_permittivity": 4.28, "ionic_permittivity": null, "refractive_index": 2.07, "principal_refractive_indices": [2.068, 2.068, 2.073], "birefringence": 0.005, "reflectance_below_the_gap": 0.121, "electronic_polarisability_Å3_per_formula_unit": 29.1, "static_permittivity_tensor": null, "electronic_permittivity_tensor": [[4.28, 0, 0], [0, 4.28, 0], [0, 0, 4.3]], "born_charges_e": [{"site": "Ba1", "mean": 2.72, "tensor": [[2.55, 0, 0], [0, 2.55, 0], [0, 0, 3.06]]}, {"site": "Ba2", "mean": 2.74, "tensor": [[2.79, 0, 0], [0, 2.79, 0], [0, 0, 2.63]]}, {"site": "Y", "mean": 4.42, "tensor": [[4.44, 0, 0], [0, 4.44, 0], [0, 0, 4.38]]}, {"site": "W", "mean": 7.54, "tensor": [[7.57, 0, 0], [0, 7.57, 0], [0, 0, 7.48]]}, {"site": "O1", "mean": -2.72, "tensor": [[-2.14, 0, 0], [0, -3.26, -0.64], [0, -0.73, -2.77]]}, {"site": "O2", "mean": -2.73, "tensor": [[-3.24, 0.85, -1.2], [0.85, -2.26, 0.69], [-1.2, 0.69, -2.71]]}], "infrared_active_frequencies_cm-1": [3, 75, 76, 81, 84, 168, 189, 195, 229, 251, 309, 370, 549, 558, 573, 763], "permittivity_that_each_adds": null, "other_optical_frequencies_cm-1": [-88, 42, 54, 77, 81, 187, 243, 261, 395, 411, 589, 835], "highest_polar_longitudinal_frequency_cm-1": 764}, "structure": {"cell": {"a": 6.041, "c": 7.373}, "sites": [["Ba", "1a", 0, 0, 0], ["Ba", "2d", "1/3", "2/3", 0.3137], ["Y", "2d", "1/3", "2/3", 0.8285], ["W", "1b", 0, 0, 0.5], ["O", "3e", 0.5, 0, 0], ["O", "6i", 0.1511, 0.8489, 0.6496]], "relaxed_in": "r²SCAN", "starting_structure": "a guess, made by putting other elements into another crystal's structure, and relaxing or resizing it with learned potentials"}, "ground_state": {"method": "r²SCAN", "program": "dft", "energy_above_hull_meV_per_atom": 0, "magnetic_order": "none"}, "notes_on_the_results": {"notes": ["The static permittivity is too unsure to count as a result. A vibration at Γ is imaginary, at 88i cm⁻¹, so in r²SCAN the crystal would distort, unless zero-point motion or heat holds it. The ions' response holds only at a minimum. Moving the atoms along the vibration at 88i cm⁻¹ would lower the space group to P321. As calculated, the static permittivity would be 28615 in the plane of a and b and 50.9 along c, with a mean of 19094.", "The lowest optical vibration's kinetic energy is 100% O, and the highest one's 100% O.", "By site, the lowest vibration's kinetic energy is 96% O1.", "The structure's symmetry forbids piezoelectricity."], "on_the_method": {"known_error": "In our tests against measurements, in r²SCAN, electronic permittivities under 5, in transition metals' compounds, were typically 10% off (4 crystals)."}}, "run_times": {"this_property": ["r²SCAN DFPT Γ-point phonons, permittivity and Born charges with their ground state (15 atoms, 36 k-points, further k-points of its own for the field's response): 32 s on 16 vCPUs (Intel Xeon)."]}}